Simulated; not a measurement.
{"formula": "Ce2Sc3Si4", "space_group": "Pnma", "property": "orbital make-up of the electronic states", "method": {"name": "r²SCAN, with Löwdin's projections of the states", "program": "our DFT code", "known_error": "In our tests on 61 crystals, our DFT code and VASP agreed within 0.05 eV on a centre and 1 point on a share nine times in ten, but another choice of orbitals often changes a share by 10 to 60% of itself, and typically moves a centre by 0.1 eV, or by 0.3 for an early metal's d and 0.7 for a metal's p."}, "notes": ["Our DFT code projects the states on free atoms' orbitals, made orthogonal by Löwdin's method, and our own script averages over energy, so counts and shares are approximate.", "A shell's centre is the mean energy of the middle 80% of its filled states, over all its element's atoms, and its marks are the means around their 10% and 90% points. Its count includes its share of the bonds, so a formally empty shell has one too.", "Energies are from the Fermi level, and states are counted down to −12 eV, or −17 for Ce 5d, Sc 3d and Si 3p. A shell may have gaps between its marks, so its centre is a mean and needn't be a level. Weight in a distant band can pull a mark far out, and the centre too.", "Densities of states are of both spins, and are converged to about 5%, except beside narrow peaks and in dips. Those at the Fermi level are averaged over about 0.1 eV, so beside a steep edge they take in its tail.", "The rest of the states lies in shells that aren't named, such as most elements' outer s, or in no orbital, as between the atoms. Most metals' empty p shells aren't projected on, so their neighbours' counts and shares take in part of that weight.", "The d shells of Ce and Sc are wide enough to take in part of the neighbours' states, so their weight in the filled states and at the Fermi level can be too high.", "These states are calculated without spin–orbit coupling, which would split Ce 4f.", "The remaining notes are on the crystal's structure and ground state.", "r²SCAN leaves the 4f electron of trivalent Ce at the Fermi level, which can make an insulator a metal. A partly filled 4f shell has several states in r²SCAN, and a calculation can end in one that is up to 0.1 eV per atom above the lowest.", "r²SCAN can give a metal moments that are too large, or that the real one lacks, and can choose the wrong order."], "values": {"filled_shells": {"Ce 5d": {"electrons_per_atom": 2.4, "centre_eV": -2.24, "lower_mark_eV": -6.7, "upper_mark_eV": -0.3}, "Ce 4f": {"electrons_per_atom": 1.1, "centre_eV": -0.43, "lower_mark_eV": -1.8, "upper_mark_eV": -0.1}, "Sc 3d": {"electrons_per_atom": 1.8, "centre_eV": -1.71, "lower_mark_eV": -5.4, "upper_mark_eV": -0.2}, "Si 3p": {"electrons_per_atom": 3.1, "centre_eV": -2.4, "lower_mark_eV": -4.7, "upper_mark_eV": -1.1}}, "states_at_the_fermi_level_per_eV_per_atom": 0.94, "mean_states_per_eV_per_atom_in_ranges_from_the_fermi_level": {"−1.5 to 0 eV": 0.68, "−0.3 to 0 eV": 1.04, "0 to 0.3 eV": 1.05, "0 to 1.5 eV": 1.94}, "shares_at_the_fermi_level_percent": {"Sc 3d": 35, "Ce 4f": 33, "Ce 5d": 19, "Si 3p": 8, "the rest": 5}, "states_at_the_fermi_level_per_eV_per_atom_of_its_element": {"Ce 5d": 0.79, "Ce 4f": 1.4, "Sc 3d": 0.98, "Si 3p": 0.16}}, "structure": {"cell": {"a": 7.219, "b": 14.227, "c": 7.494}, "sites": [["Ce", "8d", 0.0126, 0.0968, 0.1717], ["Sc", "4c", 0.3419, 0.25, 0.0027], ["Sc", "8d", 0.1738, 0.1249, 0.6756], ["Si", "4c", 0.2149, 0.25, 0.38], ["Si", "4c", 0.469, 0.25, 0.622], ["Si", "8d", 0.1497, 0.5392, 0.4646]], "relaxed_in": "r²SCAN", "starting_structure": "a calculated one from the Materials Project"}, "ground_state": {"method": "r²SCAN", "program": "our DFT code", "energy_above_hull_meV_per_atom": 0, "magnetic_order": "ferromagnetic"}, "notes_on_the_results": {"notes": ["Within 1.5 eV of the Fermi level the density of states, per eV and atom and averaged over about 0.1 eV, is highest (3.51) at +1.35 eV. Within 1.5 eV of the Fermi level it is lowest (0.25) at −0.85 eV."]}, "run_times": {"this_property": ["Our DFT code, r²SCAN single point with density of states (36 atoms, 75 k-points, 405-point k-mesh for the density of states, spin-polarised): 7.8 min on 16 vCPUs (AMD EPYC)."]}}